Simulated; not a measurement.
{"formula": "CaMgIrSn", "space_group": "Cmc2_1", "property": "electric field gradients and quadrupole couplings", "method": {"name": "r²SCAN", "program": "dft", "known_error": "These runs use's own PAW data, which differ from the ground state's."}, "notes": ["The gradients are for atoms at rest. Vzz is the tensor's principal value of largest size. A coupling is the size of eQVzz/h, for the isotope's tabulated quadrupole moment Q (Stone, IAEA, INDC(NDS)-0833, 2021).", "Spin–orbit coupling is left out, which can move the gradients at and beside Ir and Sn. In our tests it moved some heavy elements' by next to nothing, and Bi's in Bi₂Se₃ by over half."], "caution": "Some of these results are doubtful; see the notes after them.", "values": {"sites": {"Ca": {"Vzz_1e21_V_per_m2": -3.75, "asymmetry": 0.92, "isotope": "43Ca", "quadrupole_coupling_size_MHz": 3.7, "highest_NQR_line_MHz": 0.72}, "Mg": {"Vzz_1e21_V_per_m2": 1.63, "asymmetry": 0.05, "isotope": "25Mg", "quadrupole_coupling_size_MHz": 7.86, "highest_NQR_line_MHz": 2.36}, "Ir": {"Vzz_1e21_V_per_m2": 22.6, "asymmetry": 0.02, "Vzz_axis": "at 43° to its shortest bond (to Mg)", "isotope": "191Ir", "quadrupole_coupling_size_MHz": 446, "highest_NQR_line_MHz": 223}, "Sn": {"Vzz_1e21_V_per_m2": 7.65, "asymmetry": 0.21}}}, "structure": {"cell": {"a": 4.376, "b": 10.303, "c": 7.753}, "sites": [["Ca", "4a", 0, 0.0628, 0], ["Mg", "4a", 0, 0.3432, 0.187], ["Ir", "4a", 0, 0.2175, 0.4923], ["Sn", "4a", 0, 0.3475, 0.7974]], "relaxed_in": "r²SCAN", "starting_structure": "a guess, made by putting other elements into another crystal's structure, and relaxing or resizing it with learned potentials"}, "ground_state": {"method": "r²SCAN", "program": "dft", "energy_above_hull_meV_per_atom": 0, "magnetic_order": "none"}, "notes_on_the_results": {"notes": ["Among the atoms of Ir, Vzz lies along 2 different directions.", "By Löwdin's projections in the DFT code, Ir's d orbitals hold 8.48 electrons, and dxy + dx²−y² − (dxz + dyz)/2 − dz² is −0.15, with z along the axis of Vzz. These counts move charge from anions to cations, so they compare only between sites with like neighbours, and to about 0.03 electron. A positive imbalance makes Vzz more positive, but uneven p orbitals, which aren't counted, often outweigh it.", "The gradient at Ir is less sure than the known error says.", "At Ca, Mg and Sn, a coarser mesh of k-points may change the gradient by up to a quarter, or by 0.04 × 10²¹ V/m² where it is small.", "Where the asymmetry is near 1, Vzz's sign and axis say little."]}, "run_times": {"this_property": ["r²SCAN single point with electric field gradients (8 atoms, 2,240 k-points): 4.7 min on 4 vCPUs (Intel Xeon).", "r²SCAN single point with electric field gradients on a coarser k-mesh as a check (8 atoms, 1,024 k-points): 71 s on 4 vCPUs (Intel Xeon).", "r²SCAN single point (8 atoms, 540 k-points): 38 s on 4 vCPUs (AMD EPYC).", "Together these used 26 vCPU-minutes."]}}